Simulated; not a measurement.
{"formula": "Sr2TiO4", "space_group": "I4/mmm", "property": "the electronic and static permittivities, Born charges and optical vibrations at Γ", "method": {"name": "the dielectric response, starting from the crystal as relaxed in B3LYP", "program": "our DFT code", "run_in": "B3LYP", "by_quantity": ["birefringence: B3LYP, of the electrons alone, at long wavelengths; in size", "refractive index: B3LYP, of the electrons alone, at long wavelengths"], "in_general": "Perturbation theory gives the electronic permittivity and, except in most magnets, the Born charges. Where it can't take the ground state's functional, another stands in. Harmonic vibrations give the ions' part. Against measurements, r²SCAN's electronic permittivity was typically 5% off (HSE06's 2%), at worst 31% high or 66% low, and the top frequency 3%. Across 120 crystals, r²SCAN's static permittivity was typically 4% off below 20, and 21% above. Our DFT code gives the electrons' response and force constants. A repeat uses VASP. Our own scripts take slopes where runs give only forces or Berry phases, impose symmetry and sum rules, find the modes, and apply Gonze and Lee's formulas."}, "caution": "Some of these results are doubtful; see the notes after them.", "values": {"electronic_permittivity": 4.24, "static_permittivity": null, "refractive_index": 2.06, "birefringence": 0.037, "lowest_optical_vibration_at_Γ_in_cm⁻¹": 82, "highest_vibration_at_Γ_without_the_longitudinal_shift_in_cm⁻¹": 559, "highest_vibration_at_Γ_with_the_longitudinal_shift_in_cm⁻¹": 704}, "structure": {"cell": {"a": 3.914, "c": 12.663}, "sites": [["Sr", "4e", 0, 0, 0.3542], ["Ti", "2a", 0, 0, 0], ["O", "4c", 0, 0.5, 0], ["O", "4e", 0, 0, 0.1573]], "relaxed_in": "B3LYP", "starting_structure": "a measured one from the Crystallography Open Database"}, "notes_on_the_results": {"notes": ["Our DFT code calculated the response to a field and the vibrations at Γ by perturbation theory in B3LYP, for the relaxed crystal. The field's k-mesh was a little too coarse. So the response is corrected by two thirds of the change that r²SCAN shows from that mesh to a converged one, since HSE06's electronic permittivity changed by about that share in our tests. Uncorrected, its mean is 4.23.", "Electronic permittivity ε∞, with the ions held: 4.29 in the plane of a and b and 4.14 along c, with a mean of 4.24. Well below the gap and above the vibrations, the mean gives a refractive index of 2.060, and the birefringence is 0.037, with the lower index for a field along c.", "Born charges in e, as means over directions: Sr +2.47, Ti +6.19 (principal values +5.14, +6.71 and +6.71), O1 −2.96 (principal values −5.36, −1.98 and −1.53), O2 −2.60 (principal values −3.71, −2.05 and −2.05).", "The static permittivity is too unsure to count as a result. It rests on a polar vibration so soft, at 82 cm⁻¹, that a small error in the forces would change it by more than a fifth. As calculated, the static permittivity would be 240 in the plane of a and b and 20.5 along c, with a mean of 167. The polar vibrations' mean frequency, weighted by what each adds and taken over inverse squares, is only roughly 84 cm⁻¹.", "Optical vibrations at Γ, without the longitudinal shift, in cm⁻¹: 82* (×2), 111 (×2), 167* (×2), 199, 203*, 238* (×2), 279 (×2), 308, 327*, 493*, 526* (×2), 559. Those marked * are infrared-active. The lowest one's kinetic energy is 73% O and 19% Ti, and the highest one's 99% O. With the field that a long polar wave brings, the highest frequency in any direction is 704 cm⁻¹, and that vibration's kinetic energy is 81% O and 17% Ti."], "on_the_method": {"caveats": ["Our DFT code calculated the response to a field and the vibrations at Γ by perturbation theory in B3LYP, for the relaxed crystal. The field's k-mesh was a little too coarse. So the response is corrected by two thirds of the change that r²SCAN shows from that mesh to a converged one, since HSE06's electronic permittivity changed by about that share in our tests.", "The static permittivity is too unsure to count as a result. It rests on a polar vibration so soft, at 82 cm⁻¹, that a small error in the forces would change it by more than a fifth."]}}, "run_times": {"this_calculation": ["Our DFT code, B3LYP DFPT Γ-point phonons with their ground state (7 atoms, 147 k-points): 15 min on 16 vCPUs (Intel Xeon).", "Our DFT code, B3LYP single point (7 atoms, 75 k-points): 23 s on 16 vCPUs (Intel Xeon).", "Our DFT code, B3LYP DFPT permittivity and Born charges with their ground state (7 atoms, 75 k-points): 70 s on 16 vCPUs (AMD EPYC).", "Our DFT code, r²SCAN DFPT permittivity and Born charges with their ground state, 2 runs (7 atoms): 39 s (75 k-points) and 4.1 min (147 k-points, 256-point k-mesh for the field's response in a reduced basis) on 4 vCPUs (Intel Xeon).", "Together these used 4.8 vCPU-hours."]}}